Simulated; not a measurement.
{"formula": "RbTmP4O12", "space_group": "P2_1/c", "property": "point defect", "of": {"defect": "Ba on Rb's site"}, "method": {"name": "HSE06 supercell at one k-point, with the atoms held where r²SCAN left them after a search in PBEsol, and corrected for its size", "program": "VASP 6.6.1, with our DFT code for the band gap and the permittivities, and pydefect 0.10.1 for the correction"}, "notes": ["Charges from +1 to −1 were calculated, in a supercell of 72 atoms whose images lie 8.8 Å apart. There, at one mean-value k-point, away from Γ, VASP relaxed twelve defect structures with PBEsol, and then, with r²SCAN, the best at each charge that the defect held. A relaxation stops, often at its first step in the second functional, once it is predicted to gain under 4 meV more in the first or 8 meV in the second, and that gain is counted. One that runs out of steps may have up to 50 meV left. The size correction (after Kumagai and Oba) uses a static permittivity of 6.1 to 7.3 by axis.", "This Ba has its usual valence at a charge of +1, so at −1 the last electrons may be trapped on the host's atoms beside it. Only the nearest neighbours are listed, so longer bonds may be left out.", "The remaining notes are on the crystal's structure and ground state.", "Tm is calculated as trivalent, with its 4f electrons held in the core, so their moment and levels are left out. Its PAW file is pslibrary's, regenerated with an added f projector that was set by agreement with VASP.", "Tm's empty 4f level may really lie below the conduction band, and narrow the gap.", "The gap in r²SCAN is usually too narrow, unless a real 4f level lies inside it."], "caution": "Some of these results are doubtful; see the notes after them.", "structure": {"cell": {"a": 10.199, "b": 8.793, "c": 12.685, "beta": 124.13}, "sites": [["Rb", "4e", 0.2331, 0.0629, 0.0428], ["Tm", "4e", 0.3158, 0.7278, 0.8176], ["P", "4e", 0.0248, 0.0241, 0.2802], ["P", "4e", 0.1985, 0.6128, 0.0247], ["P", "4e", 0.3272, 0.1708, 0.3685], ["P", "4e", 0.3906, 0.0919, 0.7424], ["O", "4e", 0.0364, 0.5508, 0.9011], ["O", "4e", 0.0737, 0.5868, 0.7191], ["O", "4e", 0.1349, 0.5933, 0.3016], ["O", "4e", 0.1555, 0.1571, 0.3455], ["O", "4e", 0.1634, 0.7146, 0.0997], ["O", "4e", 0.269, 0.0469, 0.5967], ["O", "4e", 0.2807, 0.2102, 0.756], ["O", "4e", 0.2973, 0.6727, 0.9818], ["O", "4e", 0.3719, 0.0256, 0.3367], ["O", "4e", 0.4249, 0.5427, 0.325], ["O", "4e", 0.4317, 0.2437, 0.4949], ["O", "4e", 0.4745, 0.6773, 0.7429]], "relaxed_in": "r²SCAN", "starting_structure": "a calculated one from the Materials Project"}, "values": {"host_band_gap_eV": 7.58, "stable_charges": [1, -1], "transition_levels": [{"charges": "+1/-1", "above_valence_band_eV": 5.76, "below_conduction_band_eV": 1.82}]}, "ground_state": {"method": "r²SCAN", "program": "our DFT code", "energy_above_hull_meV_per_atom": 0, "magnetic_order_without_4f_moments": "none"}, "notes_on_the_results": {"notes": ["VASP then ran HSE06 on three of the defect's structures and on the perfect cell, with the atoms held. Those are the states that were stable in r²SCAN or might become so, and the hybrid hasn't tested any other charge. The valence-band top is the perfect cell's highest level, moved by r²SCAN's step from its k-point to the true top, and the gap of 7.6 eV is HSE06's by our DFT code. The 4f electrons of Tm are held in the core, so any band edge, level or trapping that they would bring is left out.", "As the Fermi level rises through the gap, the defect's charge goes from +1 to −1. (+1/−1) lies 5.76 eV above the valence-band top and 1.82 eV below the conduction-band bottom. It takes more than one electron at once (negative U), and there the charge 0 lies 0.83 eV higher.", "Counting from the valence-band top, the study from r²SCAN's energies, in the same gap, has (+1/−1) at 5.69 eV.", "At a charge of +1, it has 11 O at 2.72 to 3.53 Å and 2 P at 3.34 to 3.48 Å, where Rb had 11 O at 2.91 to 3.52 Å and 2 P at 3.50 Å (of which 1 O is now 3.77 Å away), and lies 0.3 Å off the site. At a charge of −1, it has 7 O at 2.61 to 3.15 Å and 1 P at 3.66 Å, where Rb had 11 O at 2.91 to 3.52 Å and 2 P at 3.50 Å (of which 1 P is now 3.81 Å away and 4 O are now 3.42 to 3.96 Å away), and lies 0.6 Å off the site, and 2 O atoms have moved 0.9 to 1.0 Å off their sites.", "HSE06 often makes so wide a gap too narrow, by a few tenths of an eV or, in the widest, by over 2 eV, so levels may lie further from one edge or both than is given, and one just inside the true gap may be missed."], "on_the_method": {"known_error": "Twenty donors' levels were 0.13 eV from measured ones on average, but the eight deeper than 0.1 eV were 0.3 off and the worst 1.2."}}, "run_times": {"this_property": ["Our DFT code, r²SCAN single point (72 atoms, 18 k-points): 15 s on 16 vCPUs (AMD EPYC).", "Our DFT code, HSE06 single point with band energies (72 atoms, 8 k-points, bands at 1 k-point): 6.5 min on 32 vCPUs (Intel Xeon).", "Our DFT code, r²SCAN single point with band energies (72 atoms, 24 k-points, bands at 4 k-points): 28 s on 16 vCPUs (Intel Xeon).", "Our DFT code, r²SCAN DFPT Γ-point phonons, permittivity and Born charges with their ground state (72 atoms, 18 k-points): 2.2 h on 16 vCPUs (AMD EPYC).", "pydefect, finite-size charge corrections, 13 runs: 2 to 4 s each on 4 vCPUs, summing to 42 s.", "Its runs, timed or not, include those on the perfect crystal, and the semilocal search for the defect's structures."]}}